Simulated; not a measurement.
{"formula": "BaCoZn3", "space_group": "Pm-3m", "property": "magnetic ground state among collinear orders", "method": {"name": "r²SCAN", "program": "dft", "known_error": "On metals of V to Ni other than oxides and halides in our tests, it told rightly whether a magnet has a net moment or is an antiferromagnet in 82 of 96, made strong magnets' net moments 14% too large on average, and gave moments to 13 of 22 that have no magnetic order. Its competing phases and elements may have used any of our builds. Put on one zero, their energies agreed within 0.13 meV per atom in nine of ten, but about one magnetic run in fifty ended in another state."}, "notes": ["The moments are spins alone, and a site's is that within a sphere whose radius is about 0.4 of its atom's shortest bond.", "r²SCAN puts the magnetic metals Cr, Fe and Co too low in energy beside many of their compounds, so one that has been made can seem unstable, most of all where that element is among its competing phases.", "Plain r²SCAN's moments in the antiferromagnetic metals that we tested were about right where the measured ones are large, but 1 to 2 μB too high where those are about 2 μB or less. Plain r²SCAN also gives moments, small or large, to many metals that have no magnetic order."], "caution": "Some of these results are doubtful; see the notes after them.", "values": {"magnetic_order": "antiferromagnetic", "kind_of_order_is_decided_in_this_method": true, "net_moment_μB_per_formula_unit": 0.0, "site_moments_μB": {"Co": [1.02, -1.02]}, "list_of_orders": [{"order": "the ground state's order (spins opposed in all of the Co–Co pairs at 4.72 Å)", "energy_meV_per_magnetic_atom": -42}, {"order": "spins opposed in 1/3 of the Co–Co pairs at 4.72 Å (0.5 μB on Co)", "energy_meV_per_magnetic_atom": -13.1}, {"order": "spins opposed in 2/3 of the Co–Co pairs at 4.72 Å", "energy_meV_per_magnetic_atom": -10.9}, {"order": "parallel spins (0.6 μB on Co)", "energy_meV_per_magnetic_atom": 0}]}, "structure": {"cell": {"a": 4.724}, "sites": [["Ba", "1a", 0, 0, 0], ["Co", "1b", 0.5, 0.5, 0.5], ["Zn", "3c", 0, 0.5, 0.5]], "relaxed_in": "r²SCAN", "starting_structure": "a calculated one from the Alexandria database"}, "ground_state": {"method": "r²SCAN", "program": "dft", "energy_above_hull_meV_per_atom": 132}, "notes_on_the_results": {"notes": ["By their coarse meshes of k-points, the list's energies can be several meV off.", "Spins are opposed in all of the Co–Co pairs at 4.72 Å and in none at 6.68 Å. The spins form alternating (111) layers, 2.7 Å apart.", "This is the lowest state found from six collinear starts. The list's distances and energies, per Co, are from rougher runs with fewer k-points, on the structure relaxed from parallel spins. With the full k-points, and relaxed only where that promised a gain, this state lies 26 meV per Co below parallel spins. Relaxing this order promised next to no gain, so its structure is the one to which the parallel start relaxed. The list leaves out the state without moments, which lies at +5.6."]}}